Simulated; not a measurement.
{"formula": "GaH2P3O10", "space_group": "P2_1/c", "property": "a calculation that gave no result", "of": {"calculation": "Bader's analysis"}, "method": {"name": "Bader's analysis, for the crystal as relaxed in r²SCAN", "program": "dft"}, "notes": ["The remaining notes are on the crystal's structure and ground state.", "The gap in r²SCAN is typically 20 to 30% too narrow, by our tests."], "structure": {"cell": {"a": 7.316, "b": 8.697, "c": 12.389, "beta": 113.13}, "sites": [["Ga", "4e", 0.2496, 0.0679, 0.2056], ["H", "4e", 0.2505, 0.6802, 0.8882], ["H", "4e", 0.2253, 0.1373, 0.4443], ["P", "4e", 0.1421, 0.1122, 0.793], ["P", "4e", 0.2086, 0.6181, 0.478], ["P", "4e", 0.3546, 0.1081, 0.6359], ["O", "4e", 0.0121, 0.144, 0.0767], ["O", "4e", 0.0766, 0.5776, 0.7511], ["O", "4e", 0.1976, 0.2207, 0.3134], ["O", "4e", 0.205, 0.0817, 0.508], ["O", "4e", 0.2279, 0.039, 0.7062], ["O", "4e", 0.2587, 0.0275, 0.913], ["O", "4e", 0.3, 0.5828, 0.6063], ["O", "4e", 0.3245, 0.7442, 0.9565], ["O", "4e", 0.4009, 0.2258, 0.1689], ["O", "4e", 0.4669, 0.5069, 0.8383]], "relaxed_in": "r²SCAN", "starting_structure": "a measured one from the Crystallography Open Database"}, "ground_state": {"method": "r²SCAN", "program": "dft", "energy_above_hull_meV_per_atom": 0, "magnetic_order": "none"}, "notes_on_the_results": {"notes": ["The DFT code has no result, since this run didn't finish."]}, "run_times": {"this_calculation": ["r²SCAN single point with Bader charges, stopped by an error, 3 runs (64 atoms, 60 k-points): 2.8 to 5.8 min each on 16 vCPUs (AMD EPYC), summing to 12 min."]}}